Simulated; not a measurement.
{"material": "I4/mmm VNi₃(112) on Fm-3m NiSi₂(111)", "family": "joints between two conductors", "design": {"substrate": "NiSi2", "film": "VNi3", "fit": 1}, "method": "One abrupt interface between two stoichiometric slabs in vacuum, at 0 K, with the film strained to the substrate. Each crystal was relaxed beforehand in r²SCAN+rVV10 in VASP. The learned potential PET-MAD ranked its faces and endings, and with D3 chose the arrangement, and but for a ferromagnet set the film's thinning and inner displacements and each slab's far face, which DFT holds as they are. r²SCAN+rVV10 in our DFT code (PAW, 480 eV, dipole correction) relaxed up to 6 Å on each side of the interface, and the same atoms of each slab alone, for up to three pairs of endings. The values are those of the pair with the highest work of separation less what its two cuts cost in the potential.", "check_against_measurements": {"summary": "The works were compared with published values for 30 pairs. The 6 pairs of solid elements, whose values rest on estimated surface energies, were 0.27 J/m² off (root mean square), but the 24 of a metal on a carbide, nitride or boride, mostly measured as liquid drops and then raised by 28% (the median by which the solid metals' calculated surface energies exceed their liquids' measured surface tensions), were 1.3 J/m² too high on average, and their differences hardly beat predicting none (1.15 against 1.26 J/m²). The work functions of 41 faces, nearly all of elements, were 0.31 eV off, and 0.11 eV too low on average. Works between other compounds, and the distance, are unchecked. About a fifth of the library was added after this comparison: most of its magnets, ordered alloys and semimetals, every crystal of over 24 atoms, and those with Pr, Nd or a noble gas.", "properties": {"work of separation": {"bar": "missed, with an error in a change of 1.18 J/m², against a bar of 0.45 and 1.44 for predicting no change", "least_change_taken_as_resolved": "1.45 J/m²"}, "contact potential": {"bar": "missed, with an error in a change of 0.41 eV, against a bar of 0.30 and 0.82 for predicting no change", "least_change_taken_as_resolved": "0.45 eV"}}}, "warnings": ["Nothing tests whether the two crystals would react, or whether this interface could be grown. Other faces, endings or oxygen contents can give very different values."], "substrate": {"formula": "NiSi2", "space_group": "Fm-3m", "lattice_lengths_A": [5.375, 5.375, 5.375], "face": "(111)", "cells_in_the_ending": 1, "outer_planes_before_relaxing": "Si, Ni at 0.8 Å, Si at 1.6 Å", "bare_work_function_eV": 4.66}, "film": {"formula": "VNi3", "space_group": "I4/mmm", "lattice_lengths_A": [3.484, 3.484, 7.109], "face": "(112)", "cells_in_the_ending": 1, "outer_planes_before_relaxing": "VNi₃, VNi₃ at 2.0 Å", "bare_work_function_eV": 5.1}, "fit": "4 cells of VNi₃(112) on 7 of NiSi₂(111), with [20-1] along [2-31], in 87.6 Å² and 180 atoms; the film is strained by +2.0% and +0.7% in the plane and −0.7% along its normal", "values": {"work_of_separation_J_per_m2": 3.82, "shortest_distance_across_A": 2.13, "contact_potential_eV": 0.44}, "standard_errors": {}, "definitions": {"work_of_separation_J_per_m2": "The energy to part the interface into two relaxed slabs, with the film still strained.", "shortest_distance_across_A": "The shortest distance between an atom of the substrate and one of the film.", "contact_potential_eV": "The film's work function less the substrate's, on the bare faces that join."}, "search": ["the learned potential PET-MAD, with D3's dispersion, relaxed 32 placings, and has a work of separation of 4.21 J/m² for this one", "NiSi₂ ends, before relaxing and in one cell of its face, in Si, Ni at 0.8 Å, Si at 1.6 Å", "VNi₃ ends, before relaxing and in one cell of its face, in VNi₃, VNi₃ at 2.0 Å"], "other_endings": [], "bonding": "shortest distance across 2.13 Å (Ni–Si, the film's atom first); contacts within 1.17 times their covalent radii and 0.7 Å of both atoms' shortest: Ni–Si 17.1 per nm² at 2.13–2.59 Å, V–Si 4.6 per nm² at 2.39–2.83 Å, Ni–Ni 6.9 per nm² at 2.59–2.83 Å, V–Ni 3.4 per nm² at 2.94–2.97 Å", "structure": {"cell_A": [[-1.9, 9.874, 0.0], [-7.601, -6.582, 0.0], [0.0, 0.0, 35.84]], "symbols": "Si Ni Si Si Ni Si Si Ni Si Si Ni Si Si Ni Si Si Ni Si Si Ni Si Si Ni Si Si Ni Si Si Ni Si Si Ni Si Si Ni Si Si Ni Si Si Ni Si Si Ni Si Si Ni Si Si Ni Si Si Ni Si Si Ni Si Si Ni Si Si Ni Si Si Ni Si Si Ni Si Si Ni Si Si Ni Si Si Ni Si Si Ni Si Si Ni Si V Ni Ni Ni V Ni Ni Ni V Ni Ni Ni V Ni Ni Ni V Ni Ni Ni V Ni Ni Ni V Ni Ni Ni V Ni Ni Ni V Ni Ni Ni V Ni Ni Ni V Ni Ni Ni V Ni Ni Ni V Ni Ni Ni V Ni Ni Ni V Ni Ni Ni V Ni Ni Ni V Ni Ni Ni V Ni Ni Ni V Ni Ni Ni V Ni Ni Ni V Ni Ni Ni V Ni Ni Ni V Ni Ni Ni V Ni Ni Ni", "substrate_atoms": 84, "positions_from_the_learned_potential_A": [[-5.7, -1.09, 6.65], [-5.7, -3.29, 7.41], [-3.8, -2.19, 8.13], [-5.7, -3.29, 9.7], [-3.8, -2.19, 10.49], [-5.7, -1.1, 11.24], [-3.8, -2.2, 12.8], [-5.71, -1.1, 13.53], [-5.72, -3.29, 14.33], [-5.72, -1.09, 15.86], [-5.78, -3.23, 16.6], [-3.83, -2.27, 17.33], [-7.6, 2.2, 6.65], [-7.6, 0.0, 7.41], [-5.7, 1.1, 8.13], [-7.6, 0.0, 9.7], [-5.7, 1.1, 10.49], [-7.6, 2.2, 11.24], [-5.71, 1.1, 12.79], [-7.6, 2.21, 13.57], [-7.59, 0.02, 14.31], [-7.58, 2.24, 15.92], [-7.55, 0.06, 16.57], [-5.54, 1.11, 17.34], [-3.8, 2.2, 6.65], [-3.8, 0.0, 7.41], [-1.9, 1.1, 8.13], [-3.8, 0.0, 9.7], [-1.9, 1.1, 10.49], [-3.8, 2.2, 11.24], [-1.9, 1.09, 12.8], [-3.81, 2.2, 13.56], [-3.8, -0.02, 14.27], [-3.8, 2.18, 15.87], [-3.81, -0.08, 16.5], [-2.0, 1.0, 17.36], [-5.7, 5.49, 6.65], [-5.7, 3.3, 7.41], [-3.8, 4.39, 8.13], [-5.7, 3.29, 9.7], [-3.8, 4.39, 10.49], [-5.7, 5.49, 11.24], [-3.8, 4.39, 12.8], [-5.71, 5.49, 13.58], [-5.7, 3.3, 14.34], [-5.73, 5.5, 15.91], [-5.69, 3.33, 16.65], [-3.74, 4.34, 17.34], [-7.6, -4.38, 6.65], [-0.0, 0.0, 7.41], [-7.6, 4.39, 8.13], [-0.0, 0.0, 9.7], [-7.6, 4.39, 10.49], [-7.6, -4.39, 11.24], [-7.6, 4.39, 12.8], [-7.6, -4.4, 13.56], [-9.49, 3.29, 14.39], [-7.62, -4.41, 15.92], [-9.49, 3.28, 16.72], [-7.6, 4.49, 17.44], [-1.9, 5.49, 6.65], [-1.9, 3.3, 7.41], [-7.6, -2.19, 8.13], [-1.9, 3.29, 9.7], [-7.6, -2.19, 10.49], [-1.9, 5.49, 11.24], [-7.6, -2.2, 12.79], [-1.89, 5.49, 13.57], [-1.89, 3.28, 14.32], [-1.89, 5.48, 15.88], [-1.9, 3.25, 16.61], [-7.73, -2.07, 17.4], [-1.9, -1.09, 6.65], [-3.8, 6.59, 7.41], [-1.9, 7.68, 8.13], [-3.8, 6.58, 9.7], [-1.9, 7.68, 10.49], [-1.9, -1.1, 11.24], [-1.89, 7.68, 12.8], [-1.88, -1.1, 13.57], [-3.8, 6.58, 14.33], [-1.87, -1.13, 15.9], [-3.79, 6.54, 16.66], [-1.87, 7.63, 17.35], [-6.46, -4.04, 29.1], [-0.77, 0.91, 29.19], [-7.92, 3.37, 29.17], [-5.99, 5.04, 29.17], [-9.35, 3.13, 27.25], [-7.43, 4.76, 27.21], [-6.02, -2.65, 27.18], [-7.9, -4.28, 27.18], [-7.46, -2.89, 25.18], [-1.76, 2.05, 25.19], [-6.98, -5.36, 25.2], [-5.08, -3.71, 25.2], [-0.86, 0.99, 23.24], [-6.52, -3.94, 23.2], [-6.07, 5.1, 23.2], [-7.97, 3.47, 23.2], [-7.49, 4.86, 21.16], [-9.42, 3.2, 21.2], [-7.97, -4.23, 21.26], [-6.02, -2.54, 21.19], [-1.82, 2.23, 19.36], [-7.48, -2.83, 19.36], [-5.15, -3.61, 19.07], [-7.08, -5.28, 19.22], [-5.51, 2.54, 29.1], [-7.42, 0.91, 29.19], [-5.07, 0.08, 29.17], [-3.14, 1.75, 29.17], [-6.5, -0.16, 27.25], [-4.58, 1.47, 27.21], [-5.07, 3.94, 27.18], [-6.95, 2.3, 27.18], [-6.51, 3.69, 25.18], [-8.41, 2.05, 25.19], [-6.03, 1.22, 25.2], [-4.13, 2.87, 25.2], [-7.49, 0.98, 23.21], [-5.58, 2.63, 23.21], [-3.22, 1.8, 23.19], [-5.13, 0.17, 23.19], [-4.63, 1.55, 21.18], [-6.59, -0.13, 21.16], [-7.04, 2.39, 21.26], [-5.13, 4.03, 21.21], [-8.47, 2.19, 19.28], [-6.55, 3.75, 19.21], [-4.25, 2.97, 19.16], [-6.16, 1.31, 19.35], [-1.71, 5.84, 29.1], [-3.62, 4.2, 29.19], [-1.27, 3.37, 29.17], [-6.94, -1.54, 29.17], [-2.7, 3.13, 27.25], [-8.38, -1.82, 27.21], [-8.87, 0.64, 27.18], [-3.15, 5.59, 27.18], [-2.71, 6.98, 25.18], [-4.61, 5.34, 25.19], [-2.23, 4.51, 25.2], [-7.93, -0.42, 25.2], [-3.7, 4.29, 23.23], [-1.79, 5.92, 23.19], [-7.02, -1.48, 23.19], [-1.32, 3.46, 23.2], [-8.45, -1.72, 21.19], [-2.79, 3.22, 21.2], [-3.23, 5.65, 21.17], [-8.93, 0.73, 21.16], [-4.71, 5.49, 19.26], [-2.87, 7.02, 19.2], [-8.02, -0.3, 19.07], [-2.27, 4.54, 19.11], [-2.66, -0.75, 29.1], [-4.57, -2.38, 29.19], [-4.12, 6.66, 29.17], [-2.19, 8.34, 29.17], [-5.55, 6.42, 27.25], [-3.63, 8.05, 27.21], [-2.22, 0.64, 27.18], [-4.1, -0.99, 27.18], [-3.66, 0.4, 25.18], [-5.56, -1.24, 25.19], [-3.18, -2.07, 25.2], [-1.28, -0.42, 25.2], [-4.64, -2.29, 23.22], [-2.75, -0.66, 23.19], [-2.26, 8.39, 23.19], [-4.16, 6.75, 23.19], [-3.67, 8.16, 21.2], [-5.63, 6.49, 21.22], [-4.22, -0.86, 21.18], [-2.29, 0.72, 21.17], [-5.62, -1.14, 19.01], [-3.74, 0.5, 18.99], [-1.29, -0.32, 19.14], [-3.27, -1.95, 19.37]], "relaxed_positions_A": [[-5.7, -1.09, 6.65], [-5.7, -3.29, 7.41], [-3.8, -2.19, 8.13], [-5.7, -3.29, 9.7], [-3.8, -2.19, 10.49], [-5.7, -1.1, 11.24], [-3.79, -2.21, 12.81], [-5.71, -1.12, 13.53], [-5.72, -3.31, 14.35], [-5.71, -1.13, 15.86], [-5.75, -3.28, 16.61], [-3.81, -2.33, 17.36], [-7.6, 2.2, 6.65], [-7.6, 0.0, 7.41], [-5.7, 1.1, 8.13], [-7.6, 0.0, 9.7], [-5.7, 1.1, 10.49], [-7.6, 2.2, 11.24], [-5.71, 1.09, 12.8], [-7.6, 2.2, 13.59], [-7.58, -0.0, 14.34], [-7.58, 2.2, 15.95], [-7.54, 0.0, 16.58], [-5.54, 1.07, 17.37], [-3.8, 2.2, 6.65], [-3.8, 0.0, 7.41], [-1.9, 1.1, 8.13], [-3.8, 0.0, 9.7], [-1.9, 1.1, 10.49], [-3.8, 2.2, 11.24], [-1.9, 1.08, 12.8], [-3.81, 2.18, 13.56], [-3.8, -0.04, 14.3], [-3.8, 2.15, 15.89], [-3.8, -0.11, 16.54], [-1.98, 0.96, 17.39], [-5.7, 5.49, 6.65], [-5.7, 3.3, 7.41], [-3.8, 4.39, 8.13], [-5.7, 3.29, 9.7], [-3.8, 4.39, 10.49], [-5.7, 5.49, 11.24], [-3.81, 4.38, 12.81], [-5.71, 5.47, 13.58], [-5.7, 3.28, 14.39], [-5.71, 5.46, 15.92], [-5.68, 3.29, 16.69], [-3.7, 4.29, 17.39], [-7.6, -4.38, 6.65], [-0.0, 0.0, 7.41], [-7.6, 4.39, 8.13], [-0.0, 0.0, 9.7], [-7.6, 4.39, 10.49], [-7.6, -4.39, 11.24], [-7.6, 4.38, 12.8], [-7.6, -4.43, 13.57], [-9.49, 3.26, 14.43], [-7.6, -4.45, 15.94], [-9.47, 3.24, 16.75], [-7.59, 4.46, 17.48], [-1.9, 5.49, 6.65], [-1.9, 3.3, 7.41], [-7.6, -2.19, 8.13], [-1.9, 3.29, 9.7], [-7.6, -2.19, 10.49], [-1.9, 5.49, 11.24], [-7.61, -2.22, 12.8], [-1.89, 5.47, 13.57], [-1.89, 3.25, 14.34], [-1.88, 5.43, 15.89], [-1.88, 3.2, 16.61], [-7.7, -2.12, 17.41], [-1.9, -1.09, 6.65], [-3.8, 6.59, 7.41], [-1.9, 7.68, 8.13], [-3.8, 6.58, 9.7], [-1.9, 7.68, 10.49], [-1.9, -1.1, 11.24], [-1.89, 7.67, 12.8], [-1.88, -1.12, 13.58], [-3.79, 6.55, 14.36], [-1.86, -1.18, 15.93], [-3.78, 6.49, 16.65], [-1.86, 7.58, 17.39], [-6.49, -3.99, 29.17], [-0.8, 0.96, 29.27], [-7.94, 3.42, 29.25], [-6.02, 5.09, 29.25], [-9.37, 3.17, 27.33], [-7.46, 4.81, 27.29], [-6.04, -2.6, 27.26], [-7.93, -4.23, 27.26], [-7.48, -2.85, 25.25], [-1.78, 2.1, 25.27], [-7.01, -5.31, 25.28], [-5.1, -3.67, 25.28], [-0.86, 1.02, 23.31], [-6.54, -3.91, 23.28], [-6.08, 5.14, 23.27], [-7.98, 3.51, 23.28], [-7.5, 4.89, 21.23], [-9.42, 3.23, 21.27], [-7.99, -4.19, 21.32], [-6.04, -2.5, 21.26], [-1.84, 2.26, 19.39], [-7.49, -2.8, 19.42], [-5.13, -3.59, 19.12], [-7.06, -5.25, 19.3], [-5.54, 2.59, 29.17], [-7.45, 0.96, 29.27], [-5.09, 0.13, 29.25], [-3.17, 1.8, 29.25], [-6.52, -0.12, 27.33], [-4.61, 1.52, 27.29], [-5.09, 3.98, 27.26], [-6.98, 2.35, 27.26], [-6.53, 3.74, 25.25], [-8.43, 2.1, 25.27], [-6.06, 1.27, 25.28], [-4.15, 2.92, 25.28], [-7.51, 1.02, 23.29], [-5.59, 2.67, 23.28], [-3.23, 1.84, 23.26], [-5.14, 0.21, 23.26], [-4.64, 1.58, 21.23], [-6.6, -0.09, 21.23], [-7.05, 2.41, 21.32], [-5.14, 4.07, 21.28], [-8.48, 2.22, 19.33], [-6.56, 3.78, 19.29], [-4.26, 3.01, 19.24], [-6.16, 1.34, 19.38], [-1.74, 5.88, 29.17], [-3.65, 4.25, 29.27], [-1.29, 3.42, 29.25], [-6.97, -1.49, 29.25], [-2.72, 3.17, 27.33], [-8.41, -1.78, 27.29], [-8.89, 0.69, 27.26], [-3.18, 5.64, 27.26], [-2.73, 7.03, 25.25], [-4.63, 5.39, 25.27], [-2.26, 4.56, 25.28], [-7.95, -0.37, 25.28], [-3.71, 4.32, 23.31], [-1.8, 5.96, 23.27], [-7.03, -1.45, 23.26], [-1.33, 3.5, 23.27], [-8.47, -1.69, 21.26], [-2.81, 3.25, 21.27], [-3.25, 5.68, 21.25], [-8.93, 0.76, 21.23], [-4.69, 5.52, 19.31], [-2.87, 7.06, 19.28], [-8.02, -0.28, 19.12], [-2.27, 4.58, 19.21], [-2.69, -0.7, 29.17], [-4.6, -2.33, 29.27], [-4.14, 6.71, 29.25], [-2.22, 8.38, 29.25], [-5.57, 6.47, 27.33], [-3.66, 8.1, 27.29], [-2.24, 0.69, 27.26], [-4.13, -0.94, 27.26], [-3.68, 0.45, 25.25], [-5.58, -1.19, 25.27], [-3.21, -2.02, 25.28], [-1.3, -0.37, 25.28], [-4.65, -2.26, 23.29], [-2.76, -0.63, 23.26], [-2.27, 8.42, 23.27], [-4.18, 6.78, 23.26], [-3.69, 8.19, 21.26], [-5.65, 6.53, 21.26], [-4.23, -0.84, 21.25], [-2.3, 0.76, 21.24], [-5.64, -1.13, 19.16], [-3.76, 0.53, 19.09], [-1.3, -0.27, 19.22], [-3.26, -1.9, 19.39]], "largest_force_eV_per_A": 0.031}, "run_times": ["structure search with the learned potential PET-MAD and D3 (180 atoms): 295 s on 16 vCPUs (AMD EPYC).", "r²SCAN+rVV10 relaxation of a slab in our DFT code, 3 runs (84 to 180 atoms): 93 to 511 s each on 16 vCPUs (AMD EPYC, Intel Xeon).", "r²SCAN+rVV10 single point of a slab in our DFT code, 3 runs (84 to 180 atoms): 80 to 889 s each on 16 vCPUs (AMD EPYC, Intel Xeon)."]}